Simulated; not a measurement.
{"formula": "InSn3", "space_group": "I4/mmm", "property": "orbital make-up of the electronic states", "method": {"name": "r²SCAN, with Löwdin's projections of the states", "program": "our DFT code", "known_error": "In our tests on 61 crystals, our DFT code and VASP agreed within 0.05 eV on a centre and 1 point on a share nine times in ten, but another choice of orbitals often changes a share by 10 to 60% of itself, and typically moves a centre by 0.1 eV, or by 0.3 for an early metal's d and 0.7 for a metal's p."}, "notes": ["Our DFT code projects the states on free atoms' orbitals, made orthogonal by Löwdin's method, and our own script averages over energy, so counts and shares are approximate.", "A shell's centre is the mean energy of the middle 80% of its filled states, over all its element's atoms, and its marks are the means around their 10% and 90% points. Its count includes its share of the bonds, so a formally empty shell has one too.", "Energies are from the Fermi level, and states are counted down to −17 eV. A shell may have gaps between its marks, so its centre is a mean and needn't be a level. Weight in a distant band can pull a mark far out, and the centre too.", "Densities of states are of both spins, and are converged to about 5%, except beside narrow peaks and in dips. Those at the Fermi level are averaged over about 0.1 eV, so beside a steep edge they take in its tail.", "The rest of the states lies in shells that aren't named, such as most elements' outer s, or in no orbital, as between the atoms.", "These states are calculated without spin–orbit coupling, which would split In 5p and Sn 5p.", "The remaining notes are on the crystal's structure and ground state.", "r²SCAN puts grey tin, the reference for Sn, about 0.1 eV per atom too far below white tin, the metal (against the real difference in Mehl et al., arXiv:2010.07168). So a metal's formation energy can be about 0.1 eV too high for each Sn atom, as our fit to measured intermetallics also finds, with a wide scatter. That changes its energy above the hull only where elemental Sn is a competing phase."], "structure": {"cell": {"a": 5.01, "c": 8.623}, "sites": [["In", "2a", 0, 0, 0], ["Sn", "2b", 0, 0, 0.5], ["Sn", "4d", 0, 0.5, 0.25]], "relaxed_in": "r²SCAN", "starting_structure": "a calculated one from the Alexandria database"}, "values": {"filled_shells": {"In 5s": {"electrons_per_atom": 1.4, "centre_eV": -4.48, "lower_mark_eV": -8.6, "upper_mark_eV": -1.0}, "In 5p": {"electrons_per_atom": 1.7, "centre_eV": -4.32, "lower_mark_eV": -9.5, "upper_mark_eV": -0.7}, "Sn 5s": {"electrons_per_atom": 1.7, "centre_eV": -6.48, "lower_mark_eV": -9.8, "upper_mark_eV": -1.8}, "Sn 5p": {"electrons_per_atom": 2.3, "centre_eV": -3.24, "lower_mark_eV": -8.2, "upper_mark_eV": -0.5}}, "states_at_the_fermi_level_per_eV_per_atom": 0.42, "mean_states_per_eV_per_atom_in_ranges_from_the_fermi_level": {"−1.5 to 0 eV": 0.48, "−0.3 to 0 eV": 0.44, "0 to 0.3 eV": 0.49, "0 to 1.5 eV": 0.53}, "shares_at_the_fermi_level_percent": {"Sn 5p": 65, "Sn 5s": 13, "In 5p": 12, "In 5s": 7, "the rest": 3}, "states_at_the_fermi_level_per_eV_per_atom_of_its_element": {"In 5s": 0.12, "In 5p": 0.21, "Sn 5s": 0.07, "Sn 5p": 0.36}}, "ground_state": {"method": "r²SCAN", "program": "our DFT code", "energy_above_hull_meV_per_atom": 171, "magnetic_order": "none"}, "notes_on_the_results": {"notes": ["Within 1.5 eV of the Fermi level the density of states, per eV and atom and averaged over about 0.1 eV, is highest (0.57) at the upper end of that range. Within 1.5 eV of the Fermi level it is lowest (0.42) at the Fermi level."]}, "run_times": {"this_property": ["Our DFT code, r²SCAN single point with density of states (4 atoms, 8×8×8 k-mesh, 15×15×15 k-mesh for the density of states): 19 s on 4 vCPUs (AMD EPYC)."]}}